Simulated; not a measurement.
{"formula": "Eu2Ta2O7", "space_group": "Cmcm", "property": "relaxed structure and formation energy", "method": {"name": "r²SCAN", "program": "dft", "known_error": "On oxides and halides in our tests, it missed measured formation enthalpies by 0.07 eV per atom and volumes by 1% on average. Its competing phases and elements may have used one too. Put on one zero, their energies agreed within 0.13 meV per atom in nine of ten, but about one magnetic run in fifty ended in another state."}, "notes": ["A learned potential took the relaxation's first steps, and DFT finished it. No distortion of lower symmetry was looked for, except any that an order of spins or orbitals brings, so the crystal may be unstable against one.", "The values with spin–orbit coupling rest on a further run, with no atom moved and the spins started along c. All the others leave it out.", "The hull is built from a list of measured and predicted phases of these elements, in the same method. Most of those were relaxed by a learned potential and then loosely by DFT, which in a few left the potential's cell as it was.", "In our tests the cohesive energies of 22 transition metals missed by 0.4 eV per atom on average, and a compound carries its elements' errors in proportion.", "A label such as Eu1 counts that element's sites, in the structure's order.", "The formation energy is relative to distorted bcc Eu (antiferromagnetic in r²SCAN), bcc Ta and O₂ molecules.", "r²SCAN can make the volume of a compound of divalent Eu 5% too small.", "r²SCAN can choose the wrong magnetic order in a metal."], "caution": "Some of these results are doubtful; see the notes after them.", "values": {"formation_energy_eV_per_atom": -3.303, "energy_above_hull_meV_per_atom": 0, "cohesive_energy_eV_per_atom": 6.95, "band_gap_eV": 0.0, "states_at_fermi_level_per_eV_per_atom": null, "unenhanced_sommerfeld_coefficient_mJ_per_K2_per_mol_of_atoms": null, "density_g_per_cm3": 8.5, "volume_Å3_per_atom": 13.82, "magnetic_order": "ferromagnetic", "kind_of_order_is_decided_in_this_method": false, "net_moment_μB_per_formula_unit": 13.79, "formation_energy_with_spin_orbit_eV_per_atom": -3.302, "band_gap_with_spin_orbit_eV": 0.0, "states_at_fermi_level_with_spin_orbit_per_eV_per_atom": null, "dimensions_of_bonding": 3, "is_polar": false, "nearest_neighbours_Å": {"Ta–O": 1.9, "Eu–O": 2.47}, "neighbours": {"Eu1": "8 O (4 at 2.47, 2 at 2.49 and 2 at 3.31 Å)", "Eu2": "12 O at 2.61 to 2.86 Å [EuO₁₂ cuboctahedron]", "Ta1 and Ta2": "6 O at 1.90 to 2.09 Å [TaO₆ octahedron, uneven bonds, angles 80 to 100°]", "O1": "2 Ta at 2.04 Å (180° apart) and 4 Eu at 2.86 Å", "O2": "2 Ta at 1.99 Å (171° apart) and 3 Eu (1 at 2.82 and 2 at 2.83 Å)", "O3": "2 Ta at 2.00 Å (168° apart) and 3 Eu (1 at 2.61 and 2 at 3.31 Å)", "O4": "2 Ta at 1.93 and 2.09 Å (170° apart) and 2 Eu at 2.68 Å", "O5": "1 Ta at 1.90 Å and 3 Eu (2 at 2.47 and 1 at 2.49 Å)"}, "shortest_distances_of_other_pairs_Å": {"Eu–Ta": 3.4, "Eu–Eu": 3.93, "Ta–Ta": 3.97}, "lowest_mixture_of_other_formulas": [{"formula": "Eu5Ta4O15", "space_group": "P-3c1", "share_of_atoms": 0.727, "formation_energy_eV_per_atom": -3.304, "structure_is_by_analogy": true}, {"formula": "EuTa2O6", "space_group": "Pnma", "share_of_atoms": 0.273, "formation_energy_eV_per_atom": -3.284, "structure_is_from": "the Materials Project"}], "energy_above_that_mixture_meV_per_atom": -5}, "measured": ["Measured at an unlisted temperature: a = 3.954 Å, b = 27.142 Å and c = 5.692 Å (Zeitschrift für Kristallographie 211, 547, 1996; COD 9015255). The relaxed volume is 0.5% smaller. In the measured cell, the relaxed fractional coordinates put every atom within 0.10 Å of its measured place.", "Measured: volume 13.88 Å³/atom (diffraction)."], "structure": {"cell": {"a": 3.969, "b": 27.15, "c": 5.643}, "sites": [["Eu", "4c", 0, 0.2845, 0.25], ["Eu", "4c", 0, 0.5555, 0.25], ["Ta", "4c", 0, 0.1593, 0.25], ["Ta", "4c", 0, 0.9457, 0.25], ["O", "4a", 0, 0, 0], ["O", "4c", 0, 0.4516, 0.25], ["O", "4c", 0, 0.6517, 0.25], ["O", "8f", 0, 0.1001, 0.0124], ["O", "8f", 0, 0.2079, 0.0082]], "relaxed_in": "r²SCAN", "before_relaxation": {"source": "a measured one from the Crystallography Open Database", "space_group": "Cmcm", "cell": {"a": 3.954, "b": 27.142, "c": 5.692}, "sites": [["Eu", "4c", 0, 0.2881, 0.25], ["Eu", "4c", 0, 0.553, 0.25], ["Ta", "4c", 0, 0.16, 0.25], ["Ta", "4c", 0, 0.9446, 0.25], ["O", "4a", 0, 0, 0], ["O", "4c", 0, 0.455, 0.25], ["O", "4c", 0, 0.651, 0.25], ["O", "8f", 0, 0.1003, 0.005], ["O", "8f", 0, 0.208, 0.014]]}}, "notes_on_the_results": {"notes": ["Through its 8 O, Eu1 shares edges with 6 Eu and 5 Ta, and corners with 4 Eu. Through its 12 O, Eu2 shares faces with 4 Eu and 8 Ta, and corners with 8 Eu. Through its 6 O, Ta1 shares faces with 2 Eu, edges with 5 Eu, and corners with 4 Ta (Ta–O–Ta 168 to 170°). Through its 6 O, Ta2 shares faces with 6 Eu, and corners with 6 Ta (Ta–O–Ta 170 to 180°).", "Another structure of this formula, one built by analogy with a form of Ca₂Ta₂O₇, in space group Fd-3m, lies 23 meV per atom above the crystal.", "The relaxed crystal is itself among the listed phases, one from the Materials Project, and the Materials Project or the COD lists a sample in its space group.", "The magnetic order is undecided, since the lowest states are too close to rank with confidence.", "It has no gap, as the valence and conduction bands overlap, by at least 0.28 eV. r²SCAN puts europium's filled 4f states too high, which often closes a gap, and then makes its magnetic order unreliable. In that functional the crystal's electrons nearly fill whole bands, so the real one may well be a semiconductor.", "No value is given for the states at the Fermi level or the Sommerfeld coefficient, since the states vary too steeply with energy there for an average to describe them."]}, "run_times": {"relaxation_and_ground_state": ["r²SCAN single point (22 atoms, 40 k-points, spin-polarised): 27 s on 4 vCPUs (AMD EPYC).", "r²SCAN single point, 20 runs (spin-polarised): from 11 s (22 atoms, 100 k-points, light settings) to 67 s (22 atoms, 405 k-points) on 16 vCPUs (AMD EPYC), summing to 8.4 min.", "r²SCAN relaxation (22 atoms, 160 k-points, spin-polarised, 6 steps): 42 s on 16 vCPUs (AMD EPYC).", "r²SCAN single point with band energies, 2 runs (22 atoms, 405 k-points, spin-polarised): 39 s (bands at 11 k-points) and 56 s (bands at 150 k-points) on 16 vCPUs (AMD EPYC).", "r²SCAN single point with density of states (22 atoms, 100 k-points, 800-point k-mesh for the density of states, spin-polarised): 40 s on 16 vCPUs (AMD EPYC).", "r²SCAN+SOC single point with density of states (22 atoms, 100 k-points, 800-point k-mesh for the density of states): 14 min on 16 vCPUs (AMD EPYC).", "Together these used 6.9 vCPU-hours."]}}